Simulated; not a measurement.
{"formula": "CuInTe2", "space_group": "I-42d", "property": "sound speeds, the Debye temperature, and rough estimates of the thermal conductivity", "method": {"name": "Christoffel's equation for sound, starting from the crystal as relaxed in r²SCAN+D3", "program": "dft", "run_in": "r²SCAN+D3", "by_quantity": ["Debye temperature, longitudinal speed of sound, transverse speed of sound: r²SCAN+D3, from the elastic constants"], "in_general": "The elastic constants, from strained cells in the ground state's own method, give the speeds and the Debye temperature. Cahill's model gives the conductivity of a glass, and Slack's formula a rough one for the crystal, with no scattering calculated and the anharmonicity guessed from Poisson's ratio. In our test on 51 measured crystals, with r²SCAN's elastic constants, Slack's was typically off by a factor of 2.6, either way. The ground state's own program gives the stresses. Our own scripts fit the elastic constants to them, and apply the published formulas."}, "values": {"longitudinal_sound_speed_of_a_polycrystal_in_km/s": 3.66, "shear_sound_speed_of_a_polycrystal_in_km/s": 1.91, "Debye_mean_of_the_sound_speeds_in_km/s": 2.11, "highest_sound_speed_in_any_direction_in_km/s": 3.91, "lowest_sound_speed_in_any_direction_in_km/s": 1.49, "acoustic_impedance_of_a_polycrystal_in_MRayl": 22.1, "Debye_temperature_from_the_elastic_constants_in_K": 203, "least_lattice_thermal_conductivity_at_300_K_by_Cahill's_model_in_W/(m_K)": 0.42, "lattice_thermal_conductivity_at_300_K_by_Slack's_formula_in_W/(m_K)": 2.1}, "structure": {"cell": {"a": 6.196, "c": 12.41}, "sites": [["Cu", "4a", 0, 0, 0], ["In", "4b", 0, 0, 0.5], ["Te", "8d", 0.2159, 0.25, 0.125]], "relaxed_in": "r²SCAN+D3", "starting_structure": "a measured one from the Crystallography Open Database"}, "notes_on_the_results": {"notes": ["Sound, from the elastic constants by the DFT code's r²SCAN+D3: in a polycrystal 3.66 km/s lengthwise and 1.91 in shear, from a bulk modulus of 51.7 GPa, a shear modulus of 22.0 GPa and a density of 6.04 g/cm³. Its acoustic impedance is 22.1 MRayl.", "The three waves' speeds in km/s are 3.40, 2.25 and 2.24 along a; 3.38, 2.24 and 2.24 along c. Over all directions they range from 1.49 to 3.91.", "Debye temperature: 203 K, from a mean speed of 2.11 km/s, which is over the single crystal's directions and weights the slowest waves most.", "Cahill's model gives 0.42 W/(m K) at 300 K for the conductivity that its lattice would have as a glass, which is roughly the least that it could have.", "Slack's formula gives 2.1 W/(m K) at 300 K, for 8 atoms in the primitive cell and a Grüneisen parameter of 1.86, which is only guessed from Poisson's ratio, 0.31. No scattering of phonons was calculated."]}, "run_times": {"this_calculation": ["r²SCAN+D3 relaxation in a fixed cell for the elastic constants, 4 runs (8 atoms, 11×11×11 k-mesh): from 2.9 min (6 steps) to 6.1 min (5 steps) on 16 vCPUs (Intel Xeon), summing to 18 min."]}}